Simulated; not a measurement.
{"material": "amorphous Al₂O₃ on Ga₂AsP", "family": "amorphous insulators on silicon, germanium and other cubic channels", "design": {"channel": "Ga2AsP", "host": "Al", "guest": "Al", "share": 0.3, "nitrogen": 0}, "what": "one periodic stack of amorphous Al₂O₃ and Ga₂AsP(001), with two interfaces", "formula": "Al60Ga48As20O102P20", "method": "A stack is periodic, with two abrupt interfaces on Ga₂AsP(001), and has no native oxide, interlayer, hydrogen or fixed charge. Both of the channel's faces end in Ga. The insulator has just enough extra anions to take the electrons of the faces' cut bonds. The channel is an unstrained, ordered cell of eight atoms, and not a random alloy. The insulator was melted and quenched between the faces by the learned potential PET-MAD, with every mass set to 25 u, under restraints that keep the channel whole, its back bonds free of anions, the anions apart and the film unpolarised. Then r²SCAN relaxed it for up to about eight steps at one k-point, with the channel's inner planes held, and lined up the two sides by the potentials at their atoms. The insulator's edges are medians over 6 cells of the glass alone, which PET-MAD quenched and r²SCAN relaxed. They are from PBE0 with 1/ε∞ of exact exchange, in one snapshot of PET-MAD's zero-point and 300 K vibrations. The channel's edges are HSE06's at r²SCAN's lattice, with the valence edge raised as spin–orbit coupling raises r²SCAN's. The code is our DFT code, but for the channel's lattice and spin–orbit shift and the glass's ε∞, which are VASP's.", "check_against_measurements": {"summary": "This method failed its check, against internal photoemission from one group on 12 channels and photoemission from seven groups on silicon. Between channels, a change in the insulator's conduction edge over the channel's valence edge was 0.68 eV off (root mean square), where 0.5 was allowed and predicting no change gives 0.70. A change of insulator was 0.69 eV off for electrons, against 0.64, and 0.87 for holes, against 0.92. Without silica, both were about twice as far off as predicting no change. Against internal photoemission, the conduction edges of insulators other than silica lay 0.5 eV too low on silicon, on average, and 0.5 eV too high on germanium. Barriers for holes were 0.7 eV too high on average, and Al₂O₃'s and HfO₂'s on silicon 0.9 to 2.3 eV too high. Nine of the alloy channels weren't compared, SiGe among them. The channel's gap, which the barrier for electrons subtracts, is unchecked, as are the density, the permittivity and the bonds.", "properties": {}}, "caveats": ["The potential feels no long-range field, and it sets where the ions near the interface end up, and so the interface's dipole. Melting eight pairs again in r²SCAN moved their mean barriers by up to 0.7 eV, and the standard errors leave that out.", "A stack has a gap if r²SCAN gives it over 0.3 eV at its one k-point. The others are averaged in, and the mean is unsound if they are the majority.", "By our own rule, a cell is partly crystallised if its cations' strongest Bragg peak is over half a perfect crystal's. Glassy ones have 0.15 to 0.4 of it, and some lie between.", "The hybrid's gaps of these glasses can miss those of real films by about 2 eV either way. Silica's is 9.9 eV against a measured 8.9 (Afanas'ev and Stesmans, 2000)."], "this_stack": {"electron_barrier_ev": 1.393, "hole_barrier_ev": 4.042, "r2scan_gap_at_one_k_point_ev": 2.118}, "mean_of_all_stacks": {"electron_barrier_ev": 2.061, "hole_barrier_ev": 3.374, "percent_with_a_gap": 100.0}, "partly_crystallised": false, "strongest_bragg_peak_of_the_cations": 0.232, "mean_atom_of_the_channel_faces": {"bonds_to_insulator_anions": 2.125, "bonds_to_insulator_cations": 0.312, "bonds_along_the_face": 0.0, "share_with_under_four_bonds": 0.0}, "largest_force_left_ev_angstrom": 0.134, "quench_ps": 13.8, "structure_from_learned_potential": {"lattice_angstrom": [[11.115, 0.0, 0.0], [0.0, 11.115, 0.0], [0.0, 0.0, 31.434]], "sites_fractional": [["Ga", 0.982, 0.9744, 0.4466], ["Ga", 0.2291, 0.3112, 0.4547], ["Ga", 0.9836, 0.4498, 0.4435], ["Ga", 0.2765, 0.7787, 0.4503], ["Ga", 0.4995, 0.9951, 0.4325], ["Ga", 0.7179, 0.2188, 0.4412], ["Ga", 0.4949, 0.4738, 0.4348], ["Ga", 0.7635, 0.7798, 0.4497], ["P", 0.1218, 0.3713, 0.3938], ["As", 0.3656, 0.141, 0.4016], ["P", 0.1282, 0.8729, 0.4043], ["As", 0.3827, 0.6357, 0.3996], ["P", 0.6208, 0.3566, 0.3936], ["As", 0.8761, 0.1187, 0.4012], ["P", 0.6289, 0.8646, 0.3969], ["As", 0.8778, 0.6254, 0.4074], ["Ga", 0.0012, 0.2429, 0.353], ["Ga", 0.247, 0.005, 0.3571], ["Ga", 0.0046, 0.7461, 0.3576], ["Ga", 0.2486, 0.507, 0.3546], ["Ga", 0.4955, 0.2397, 0.3514], ["Ga", 0.7458, 0.9989, 0.3542], ["Ga", 0.5069, 0.7472, 0.352], ["Ga", 0.748, 0.502, 0.3568], ["P", 0.125, 0.125, 0.3094], ["As", 0.375, 0.375, 0.3094], ["P", 0.125, 0.625, 0.3094], ["As", 0.375, 0.875, 0.3094], ["P", 0.625, 0.125, 0.3094], ["As", 0.875, 0.375, 0.3094], ["P", 0.625, 0.625, 0.3094], ["As", 0.875, 0.875, 0.3094], ["Ga", 0.0044, 0.0, 0.2652], ["Ga", 0.2456, 0.25, 0.2652], ["Ga", 0.0044, 0.5, 0.2652], ["Ga", 0.2456, 0.75, 0.2652], ["Ga", 0.5044, 0.0, 0.2652], ["Ga", 0.7456, 0.25, 0.2652], ["Ga", 0.5044, 0.5, 0.2652], ["Ga", 0.7456, 0.75, 0.2652], ["P", 0.125, 0.375, 0.221], ["As", 0.375, 0.125, 0.221], ["P", 0.125, 0.875, 0.221], ["As", 0.375, 0.625, 0.221], ["P", 0.625, 0.375, 0.221], ["As", 0.875, 0.125, 0.221], ["P", 0.625, 0.875, 0.221], ["As", 0.875, 0.625, 0.221], ["Ga", 0.0044, 0.25, 0.1768], ["Ga", 0.2456, 0.0, 0.1768], ["Ga", 0.0044, 0.75, 0.1768], ["Ga", 0.2456, 0.5, 0.1768], ["Ga", 0.5044, 0.25, 0.1768], ["Ga", 0.7456, 0.0, 0.1768], ["Ga", 0.5044, 0.75, 0.1768], ["Ga", 0.7456, 0.5, 0.1768], ["P", 0.125, 0.125, 0.1326], ["As", 0.375, 0.375, 0.1326], ["P", 0.125, 0.625, 0.1326], ["As", 0.375, 0.875, 0.1326], ["P", 0.625, 0.125, 0.1326], ["As", 0.875, 0.375, 0.1326], ["P", 0.625, 0.625, 0.1326], ["As", 0.875, 0.875, 0.1326], ["Ga", 0.0091, 0.9969, 0.0897], ["Ga", 0.2382, 0.2571, 0.0869], ["Ga", 0.0031, 0.5039, 0.0872], ["Ga", 0.2444, 0.746, 0.0867], ["Ga", 0.5045, 0.0059, 0.0875], ["Ga", 0.7396, 0.2563, 0.0884], ["Ga", 0.5008, 0.5041, 0.0859], ["Ga", 0.7413, 0.7512, 0.0871], ["P", 0.1131, 0.3795, 0.0394], ["As", 0.3819, 0.1455, 0.044], ["P", 0.1199, 0.8734, 0.0419], ["As", 0.368, 0.6233, 0.0401], ["P", 0.624, 0.38, 0.0411], ["As", 0.8809, 0.1308, 0.0499], ["P", 0.6235, 0.881, 0.0423], ["As", 0.8709, 0.6255, 0.0421], ["Ga", 0.9656, 0.2646, 0.9972], ["Ga", 0.2682, 0.9937, 0.0096], ["Ga", 0.9748, 0.7698, 0.9964], ["Ga", 0.2625, 0.4691, 0.9928], ["Ga", 0.4971, 0.2733, 0.9913], ["Ga", 0.7727, 0.9978, 0.0059], ["Ga", 0.482, 0.7717, 0.9986], ["Ga", 0.7591, 0.4874, 0.9944], ["O", 0.1199, 0.7876, 0.5604], ["O", 0.654, 0.8676, 0.7385], ["O", 0.6829, 0.7387, 0.4995], ["Al", 0.1038, 0.3982, 0.5416], ["O", 0.6299, 0.0707, 0.4608], ["O", 0.4223, 0.9859, 0.8951], ["O", 0.6121, 0.508, 0.4757], ["Al", 0.9025, 0.9637, 0.5345], ["O", 0.6706, 0.9523, 0.897], ["Al", 0.5951, 0.6146, 0.9187], ["O", 0.7425, 0.5104, 0.5388], ["O", 0.8067, 0.1016, 0.5363], ["O", 0.7885, 0.1582, 0.6231], ["Al", 0.0333, 0.9887, 0.6344], ["Al", 0.5362, 0.1836, 0.811], ["Al", 0.487, 0.5564, 0.7561], ["O", 0.2386, 0.052, 0.954], ["O", 0.3552, 0.7732, 0.8497], ["Al", 0.8076, 0.652, 0.7366], ["O", 0.3675, 0.9278, 0.4711], ["O", 0.2327, 0.2749, 0.8075], ["Al", 0.7965, 0.8978, 0.7637], ["Al", 0.6602, 0.8455, 0.8545], ["Al", 0.7183, 0.1338, 0.7283], ["Al", 0.1216, 0.783, 0.6667], ["Al", 0.8611, 0.509, 0.5775], ["O", 0.0471, 0.4408, 0.803], ["Al", 0.5458, 0.3515, 0.8692], ["Al", 0.9868, 0.1653, 0.8877], ["O", 0.4823, 0.871, 0.6815], ["O", 0.2603, 0.4388, 0.5469], ["O", 0.8549, 0.7951, 0.8941], ["O", 0.4338, 0.4174, 0.9705], ["O", 0.8401, 0.6324, 0.6083], ["Al", 0.074, 0.2878, 0.7994], ["O", 0.5199, 0.0487, 0.6198], ["O", 0.7039, 0.639, 0.7771], ["Al", 0.6372, 0.8014, 0.6823], ["Al", 0.4687, 0.0289, 0.6749], ["Al", 0.999, 0.1108, 0.7269], ["O", 0.3593, 0.912, 0.7694], ["O", 0.8424, 0.4936, 0.7326], ["Al", 0.2258, 0.8874, 0.5783], ["Al", 0.318, 0.5326, 0.5047], ["O", 0.2442, 0.5455, 0.9362], ["O", 0.0325, 0.8863, 0.8116], ["Al", 0.2165, 0.583, 0.7344], ["O", 0.0252, 0.0237, 0.5015], ["Al", 0.6945, 0.8171, 0.5493], ["Al", 0.8154, 0.3138, 0.6451], ["O", 0.0191, 0.0944, 0.6736], ["Al", 0.1486, 0.6709, 0.9191], ["O", 0.2423, 0.325, 0.9555], ["Al", 0.7885, 0.3991, 0.879], ["O", 0.782, 0.0845, 0.9529], ["Al", 0.3325, 0.0596, 0.5031], ["O", 0.8514, 0.2553, 0.8911], ["O", 0.3592, 0.4183, 0.4667], ["O", 0.904, 0.7743, 0.7522], ["Al", 0.3781, 0.9328, 0.8357], ["O", 0.8632, 0.8817, 0.9743], ["O", 0.3874, 0.857, 0.5742], ["Al", 0.114, 0.1192, 0.5327], ["Al", 0.2523, 0.9774, 0.7342], ["O", 0.6459, 0.6861, 0.868], ["Al", 0.5566, 0.0729, 0.9034], ["O", 0.4507, 0.5953, 0.5281], ["Al", 0.3341, 0.3977, 0.8038], ["O", 0.0119, 0.16, 0.8266], ["Al", 0.9743, 0.4041, 0.7237], ["Al", 0.6453, 0.1041, 0.516], ["Al", 0.6551, 0.5806, 0.8247], ["O", 0.453, 0.4535, 0.6224], ["O", 0.936, 0.007, 0.8863], ["O", 0.1261, 0.056, 0.7585], ["O", 0.0048, 0.6693, 0.9493], ["O", 0.0839, 0.6538, 0.8685], ["O", 0.8383, 0.8503, 0.5683], ["O", 0.7743, 0.269, 0.7049], ["O", 0.21, 0.8093, 0.9277], ["O", 0.6351, 0.1508, 0.7721], ["O", 0.021, 0.1876, 0.9491], ["Al", 0.121, 0.5648, 0.8262], ["O", 0.7887, 0.8838, 0.8201], ["Al", 0.3127, 0.4714, 0.601], ["O", 0.8563, 0.3483, 0.5899], ["O", 0.5933, 0.1877, 0.8646], ["O", 0.8495, 0.3743, 0.4649], ["O", 0.4669, 0.0996, 0.5298], ["O", 0.7659, 0.7064, 0.6861], ["O", 0.4727, 0.523, 0.8917], ["Al", 0.2892, 0.1755, 0.8518], ["O", 0.7003, 0.4288, 0.6543], ["O", 0.543, 0.8846, 0.8193], ["O", 0.3827, 0.3021, 0.883], ["Al", 0.5077, 0.8473, 0.7663], ["O", 0.5703, 0.4761, 0.7172], ["O", 0.8509, 0.039, 0.7408], ["O", 0.2286, 0.0126, 0.844], ["O", 0.3326, 0.0588, 0.697], ["O", 0.994, 0.0477, 0.5822], ["O", 0.1553, 0.1973, 0.8858], ["O", 0.5336, 0.665, 0.6601], ["O", 0.2252, 0.177, 0.4921], ["O", 0.5739, 0.1738, 0.9499], ["O", 0.2759, 0.5175, 0.8368], ["Al", 0.1222, 0.6482, 0.5833], ["O", 0.0083, 0.2637, 0.7468], ["Al", 0.8923, 0.1904, 0.5748], ["O", 0.3842, 0.8988, 0.9824], ["O", 0.263, 0.6824, 0.6914], ["Al", 0.8766, 0.6434, 0.9144], ["Al", 0.4119, 0.7301, 0.6883], ["Al", 0.5601, 0.5068, 0.6562], ["Al", 0.6813, 0.0449, 0.6359], ["Al", 0.4836, 0.9874, 0.5701], ["O", 0.2373, 0.0242, 0.5494], ["O", 0.4988, 0.5788, 0.8107], ["Al", 0.4303, 0.6995, 0.5712], ["O", 0.6668, 0.2625, 0.4994], ["O", 0.0423, 0.2519, 0.5511], ["O", 0.2451, 0.6646, 0.4898], ["O", 0.97, 0.8473, 0.6509], ["O", 0.6785, 0.4301, 0.8391], ["Al", 0.7373, 0.2378, 0.9377], ["O", 0.1359, 0.8545, 0.7201], ["O", 0.105, 0.4122, 0.485], ["Al", 0.9225, 0.8772, 0.8525], ["O", 0.66, 0.3688, 0.914], ["O", 0.6219, 0.079, 0.6875], ["Al", 0.0789, 0.4847, 0.6546], ["Al", 0.3153, 0.9199, 0.9308], ["O", 0.4097, 0.1, 0.8221], ["O", 0.1019, 0.4961, 0.7113], ["O", 0.2935, 0.6343, 0.5926], ["O", 0.1809, 0.9065, 0.6327], ["O", 0.1866, 0.4157, 0.6252], ["Al", 0.1775, 0.1919, 0.9407], ["O", 0.6252, 0.9588, 0.5475], ["O", 0.4665, 0.7066, 0.7406], ["Al", 0.0588, 0.7935, 0.7655], ["O", 0.3362, 0.4914, 0.7543], ["Al", 0.8392, 0.7739, 0.6309], ["O", 0.9518, 0.3882, 0.6662], ["Al", 0.6129, 0.6064, 0.5219], ["Al", 0.8214, 0.9486, 0.9232], ["Al", 0.7252, 0.4084, 0.496], ["O", 0.4793, 0.3367, 0.8103], ["Al", 0.1022, 0.0314, 0.814], ["O", 0.7398, 0.5916, 0.9461], ["Al", 0.3462, 0.4182, 0.9211], ["O", 0.1377, 0.6588, 0.7767], ["O", 0.0836, 0.6417, 0.6391], ["Al", 0.7156, 0.4153, 0.7114], ["O", 0.5918, 0.7104, 0.5709], ["O", 0.8254, 0.338, 0.9747], ["Al", 0.3939, 0.6246, 0.8511], ["O", 0.8629, 0.8906, 0.478], ["O", 0.7136, 0.8871, 0.6406], ["O", 0.0244, 0.5246, 0.5633], ["O", 0.5238, 0.7214, 0.9472], ["O", 0.8752, 0.525, 0.8797]]}, "structure_after_r2scan": {"lattice_angstrom": [[11.115, 0.0, 0.0], [0.0, 11.115, 0.0], [0.0, 0.0, 31.434]], "sites_fractional": [["Ga", 0.982, 0.9725, 0.4469], ["Ga", 0.2278, 0.3094, 0.4544], ["Ga", 0.9835, 0.4501, 0.444], ["Ga", 0.2769, 0.7767, 0.4504], ["Ga", 0.501, 0.9922, 0.4333], ["Ga", 0.7167, 0.2176, 0.4417], ["Ga", 0.494, 0.472, 0.435], ["Ga", 0.7632, 0.7786, 0.45], ["P", 0.1196, 0.3716, 0.3936], ["As", 0.3682, 0.1382, 0.4018], ["P", 0.1282, 0.8712, 0.4043], ["As", 0.3829, 0.6342, 0.3997], ["P", 0.6216, 0.3564, 0.3938], ["As", 0.8763, 0.1183, 0.402], ["P", 0.6293, 0.8639, 0.3969], ["As", 0.8783, 0.6248, 0.4081], ["Ga", 0.0, 0.2416, 0.3529], ["Ga", 0.2458, 0.0037, 0.357], ["Ga", 0.0044, 0.7455, 0.3574], ["Ga", 0.2477, 0.5064, 0.3546], ["Ga", 0.4963, 0.24, 0.3514], ["Ga", 0.7456, 0.9993, 0.3543], ["Ga", 0.507, 0.7472, 0.3519], ["Ga", 0.7477, 0.5024, 0.3569], ["P", 0.125, 0.125, 0.3094], ["As", 0.375, 0.375, 0.3094], ["P", 0.125, 0.625, 0.3094], ["As", 0.375, 0.875, 0.3094], ["P", 0.625, 0.125, 0.3094], ["As", 0.875, 0.375, 0.3094], ["P", 0.625, 0.625, 0.3094], ["As", 0.875, 0.875, 0.3094], ["Ga", 0.0044, 0.0, 0.2652], ["Ga", 0.2456, 0.25, 0.2652], ["Ga", 0.0044, 0.5, 0.2652], ["Ga", 0.2456, 0.75, 0.2652], ["Ga", 0.5044, 0.0, 0.2652], ["Ga", 0.7456, 0.25, 0.2652], ["Ga", 0.5044, 0.5, 0.2652], ["Ga", 0.7456, 0.75, 0.2652], ["P", 0.125, 0.375, 0.221], ["As", 0.375, 0.125, 0.221], ["P", 0.125, 0.875, 0.221], ["As", 0.375, 0.625, 0.221], ["P", 0.625, 0.375, 0.221], ["As", 0.875, 0.125, 0.221], ["P", 0.625, 0.875, 0.221], ["As", 0.875, 0.625, 0.221], ["Ga", 0.0044, 0.25, 0.1768], ["Ga", 0.2456, 0.0, 0.1768], ["Ga", 0.0044, 0.75, 0.1768], ["Ga", 0.2456, 0.5, 0.1768], ["Ga", 0.5044, 0.25, 0.1768], ["Ga", 0.7456, 0.0, 0.1768], ["Ga", 0.5044, 0.75, 0.1768], ["Ga", 0.7456, 0.5, 0.1768], ["P", 0.125, 0.125, 0.1326], ["As", 0.375, 0.375, 0.1326], ["P", 0.125, 0.625, 0.1326], ["As", 0.375, 0.875, 0.1326], ["P", 0.625, 0.125, 0.1326], ["As", 0.875, 0.375, 0.1326], ["P", 0.625, 0.625, 0.1326], ["As", 0.875, 0.875, 0.1326], ["Ga", 0.0083, 0.9982, 0.0895], ["Ga", 0.2387, 0.2562, 0.0868], ["Ga", 0.003, 0.504, 0.0872], ["Ga", 0.2439, 0.7459, 0.0867], ["Ga", 0.5044, 0.0061, 0.0875], ["Ga", 0.7399, 0.2557, 0.0885], ["Ga", 0.5004, 0.5047, 0.0861], ["Ga", 0.7411, 0.751, 0.0872], ["P", 0.1135, 0.3787, 0.0395], ["As", 0.3838, 0.1465, 0.0432], ["P", 0.1195, 0.8737, 0.042], ["As", 0.3677, 0.6229, 0.0395], ["P", 0.6241, 0.3802, 0.0414], ["As", 0.8807, 0.1317, 0.0492], ["P", 0.6235, 0.8808, 0.0422], ["As", 0.8709, 0.6259, 0.0418], ["Ga", 0.9659, 0.265, 0.997], ["Ga", 0.2677, 0.9945, 0.0098], ["Ga", 0.975, 0.7708, 0.9963], ["Ga", 0.2628, 0.4692, 0.9927], ["Ga", 0.4979, 0.2751, 0.991], ["Ga", 0.7712, 0.9985, 0.0057], ["Ga", 0.482, 0.7724, 0.9987], ["Ga", 0.7581, 0.4881, 0.9945], ["O", 0.1193, 0.7865, 0.5609], ["O", 0.655, 0.8673, 0.7383], ["O", 0.6824, 0.7361, 0.4996], ["Al", 0.1044, 0.3963, 0.5417], ["O", 0.6316, 0.0682, 0.4611], ["O", 0.4228, 0.9863, 0.8953], ["O", 0.6108, 0.505, 0.4761], ["Al", 0.9024, 0.9627, 0.5346], ["O", 0.671, 0.9533, 0.8968], ["Al", 0.5955, 0.6161, 0.9186], ["O", 0.742, 0.5083, 0.5391], ["O", 0.806, 0.1001, 0.5369], ["O", 0.7899, 0.158, 0.6236], ["Al", 0.034, 0.9881, 0.6345], ["Al", 0.5372, 0.1837, 0.811], ["Al", 0.488, 0.5571, 0.7562], ["O", 0.2393, 0.0532, 0.9542], ["O", 0.3573, 0.7742, 0.8494], ["Al", 0.8084, 0.6517, 0.7366], ["O", 0.3666, 0.9273, 0.4711], ["O", 0.2342, 0.2755, 0.8076], ["Al", 0.7974, 0.8978, 0.7635], ["Al", 0.6609, 0.8467, 0.8543], ["Al", 0.7192, 0.1338, 0.7284], ["Al", 0.123, 0.7826, 0.6666], ["Al", 0.8613, 0.5084, 0.5774], ["O", 0.0497, 0.4418, 0.8029], ["Al", 0.5466, 0.3523, 0.8693], ["Al", 0.9874, 0.166, 0.8876], ["O", 0.4842, 0.8705, 0.6815], ["O", 0.2607, 0.4373, 0.5471], ["O", 0.8553, 0.7961, 0.8941], ["O", 0.4345, 0.4195, 0.9708], ["O", 0.8414, 0.6316, 0.6083], ["Al", 0.0757, 0.2888, 0.7994], ["O", 0.5215, 0.0455, 0.6197], ["O", 0.705, 0.6393, 0.7771], ["Al", 0.6389, 0.8008, 0.6822], ["Al", 0.4701, 0.0284, 0.6747], ["Al", 0.0002, 0.1111, 0.727], ["O", 0.3601, 0.9124, 0.7693], ["O", 0.8436, 0.4935, 0.7328], ["Al", 0.2258, 0.8862, 0.5782], ["Al", 0.3178, 0.5304, 0.5046], ["O", 0.2449, 0.5473, 0.9362], ["O", 0.0324, 0.8874, 0.8114], ["Al", 0.2175, 0.5837, 0.7344], ["O", 0.025, 0.0225, 0.5017], ["Al", 0.6948, 0.8144, 0.5493], ["Al", 0.8174, 0.3134, 0.6454], ["O", 0.0205, 0.0936, 0.6738], ["Al", 0.1488, 0.6723, 0.9192], ["O", 0.242, 0.326, 0.9554], ["Al", 0.7892, 0.4001, 0.879], ["O", 0.7829, 0.0857, 0.9529], ["Al", 0.3319, 0.0592, 0.5031], ["O", 0.8527, 0.257, 0.8913], ["O", 0.3579, 0.4161, 0.4666], ["O", 0.9047, 0.7744, 0.7519], ["Al", 0.3793, 0.934, 0.8356], ["O", 0.8626, 0.8826, 0.9745], ["O", 0.3875, 0.8549, 0.5744], ["Al", 0.1137, 0.1179, 0.5327], ["Al", 0.2531, 0.9773, 0.7339], ["O", 0.6464, 0.6874, 0.8678], ["Al", 0.5569, 0.0737, 0.9035], ["O", 0.4502, 0.5929, 0.5285], ["Al", 0.336, 0.398, 0.8036], ["O", 0.0133, 0.1612, 0.8265], ["Al", 0.9758, 0.4043, 0.7239], ["Al", 0.6452, 0.1024, 0.5162], ["Al", 0.656, 0.5813, 0.8247], ["O", 0.4549, 0.4526, 0.6223], ["O", 0.936, 0.0078, 0.8861], ["O", 0.1271, 0.0561, 0.7585], ["O", 0.0052, 0.6691, 0.9495], ["O", 0.0855, 0.6555, 0.8683], ["O", 0.8384, 0.8489, 0.5681], ["O", 0.7753, 0.2691, 0.7052], ["O", 0.2101, 0.8105, 0.9282], ["O", 0.6363, 0.1509, 0.7723], ["O", 0.0214, 0.1881, 0.9488], ["Al", 0.1228, 0.5661, 0.8261], ["O", 0.7895, 0.8831, 0.8197], ["Al", 0.3143, 0.4691, 0.6009], ["O", 0.8573, 0.3477, 0.5902], ["O", 0.5936, 0.1883, 0.8645], ["O", 0.8492, 0.3738, 0.4647], ["O", 0.4667, 0.0976, 0.5298], ["O", 0.7676, 0.7061, 0.686], ["O", 0.4736, 0.5238, 0.8915], ["Al", 0.2905, 0.1763, 0.852], ["O", 0.702, 0.4279, 0.6545], ["O", 0.544, 0.8859, 0.819], ["O", 0.3833, 0.3038, 0.8833], ["Al", 0.5084, 0.8482, 0.7661], ["O", 0.5713, 0.4769, 0.7171], ["O", 0.8521, 0.0397, 0.7412], ["O", 0.2296, 0.0134, 0.8438], ["O", 0.3336, 0.0582, 0.6967], ["O", 0.9937, 0.0468, 0.5825], ["O", 0.156, 0.1979, 0.8857], ["O", 0.5359, 0.664, 0.6606], ["O", 0.2248, 0.1767, 0.4924], ["O", 0.5746, 0.175, 0.9497], ["O", 0.2777, 0.5184, 0.8362], ["Al", 0.1228, 0.6466, 0.5832], ["O", 0.0096, 0.2639, 0.747], ["Al", 0.8924, 0.1895, 0.5749], ["O", 0.3841, 0.8997, 0.9829], ["O", 0.2647, 0.6822, 0.6913], ["Al", 0.8772, 0.6446, 0.9145], ["Al", 0.4136, 0.7298, 0.6881], ["Al", 0.5622, 0.5063, 0.656], ["Al", 0.6826, 0.0444, 0.6358], ["Al", 0.4838, 0.9852, 0.5699], ["O", 0.237, 0.023, 0.5493], ["O", 0.5, 0.5797, 0.8107], ["Al", 0.4303, 0.6976, 0.5713], ["O", 0.6665, 0.2607, 0.5], ["O", 0.0428, 0.2505, 0.5516], ["O", 0.2444, 0.6617, 0.4895], ["O", 0.971, 0.8465, 0.651], ["O", 0.679, 0.4311, 0.8391], ["Al", 0.7382, 0.2389, 0.9379], ["O", 0.1364, 0.8541, 0.7201], ["O", 0.1048, 0.4105, 0.4854], ["Al", 0.9226, 0.8779, 0.8524], ["O", 0.6609, 0.3695, 0.9139], ["O", 0.6234, 0.0783, 0.6875], ["Al", 0.0808, 0.4836, 0.6547], ["Al", 0.3158, 0.9207, 0.9313], ["O", 0.4106, 0.1009, 0.8222], ["O", 0.1029, 0.4966, 0.7114], ["O", 0.2939, 0.6319, 0.5928], ["O", 0.1816, 0.9059, 0.6326], ["O", 0.1887, 0.4143, 0.6258], ["Al", 0.1778, 0.1928, 0.9406], ["O", 0.6254, 0.9561, 0.5474], ["O", 0.4678, 0.7073, 0.7406], ["Al", 0.059, 0.7943, 0.7655], ["O", 0.3372, 0.4921, 0.7543], ["Al", 0.8405, 0.7733, 0.6306], ["O", 0.9537, 0.3876, 0.6666], ["Al", 0.6125, 0.6041, 0.5221], ["Al", 0.8217, 0.9497, 0.9233], ["Al", 0.7249, 0.4066, 0.4961], ["O", 0.4808, 0.3367, 0.8103], ["Al", 0.1029, 0.0321, 0.814], ["O", 0.7401, 0.5926, 0.946], ["Al", 0.3468, 0.4196, 0.9214], ["O", 0.1377, 0.6595, 0.7765], ["O", 0.0861, 0.6406, 0.6393], ["Al", 0.7166, 0.4154, 0.7115], ["O", 0.5917, 0.7084, 0.5711], ["O", 0.8246, 0.3385, 0.9755], ["Al", 0.3951, 0.6255, 0.851], ["O", 0.8627, 0.8894, 0.4782], ["O", 0.7157, 0.8869, 0.6409], ["O", 0.025, 0.5228, 0.5636], ["O", 0.5236, 0.7222, 0.9471], ["O", 0.8756, 0.5262, 0.8797]]}, "definitions": "The barrier for holes is the channel's valence edge less the insulator's, and that for electrons is the insulator's conduction edge less the channel's. By our own rule, the glass's valence edge passes over one filled level for every 20 anions, which in oxides usually puts it 0.2 to 0.7 eV under the highest, and with nitrogen can put it further. Its conduction edge passes over up to as many empty levels that are spread over fewer than ten atoms.", "run_times": ["r²SCAN and HSE06 on the channel's crystal in our DFT code (8 atoms): 49 s on 16 vCPUs (AMD EPYC).", "melt, quench and vibrations of the glass with PET-MAD, 6 runs (125 atoms): 1,840 to 2,189 s each on 4 vCPUs (Intel Xeon).", "r²SCAN relaxation of the glass in our DFT code, 6 runs (125 atoms): 111 to 282 s each on 16 vCPUs (AMD EPYC, Intel Xeon).", "levels of the glass in our DFT code, once with HSE06 and twice with dielectric-dependent PBE0, 6 runs (125 atoms): 141 to 354 s each on 16 vCPUs (AMD EPYC, Intel Xeon).", "melt and quench of the insulator on the channel with PET-MAD, 10 runs (250 atoms): 616 to 1,339 s each on 16 vCPUs (AMD EPYC, Intel Xeon).", "r²SCAN relaxation of the stack in our DFT code, 10 runs (250 atoms): 90 to 268 s each on 16 vCPUs (AMD EPYC)."]}